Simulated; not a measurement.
{"formula": "PtAgAuZn", "space_group": "P4mm", "property": "plasma frequency and Fermi velocity", "method": {"name": "r²SCAN", "program": "The DFT code and BoltzTraP2 26.3.1", "known_error": "In our tests on 28 metals, its plasma frequencies missed the measured ones by 13% in the median and were mostly too high, most of all in the magnets Fe and FeSn, at 1.7 and 2.6 times the measured."}, "notes": ["BoltzTraP2 interpolated the bands from 288 irreducible k-points. The sums over the Fermi surface are at 300 K, without spin–orbit coupling. The plasma frequency is Drude's, unscreened. All electrons are taken to have one mean free path λ, which isn't calculated. Correlations that make electrons heavier are left out."], "values": {"plasma_frequency_eV": 7.43, "rms_fermi_velocity_1e5_m_per_s": 11.5, "resistivity_times_mean_free_path_1e-16_ohm_m2": 10.6, "lowest_plasma_frequency_eV": 7.42, "highest_plasma_frequency_eV": 7.44, "resistivity_times_mean_free_path_along_best_axis_1e-16_ohm_m2": 10.2, "resistivity_times_mean_free_path_along_worst_axis_1e-16_ohm_m2": 11.4}, "structure": {"cell": {"a": 2.885, "c": 7.598}, "sites": [["Pt", "1a", 0, 0, 0], ["Ag", "1b", 0.5, 0.5, 0.2671], ["Au", "1a", 0, 0, 0.545], ["Zn", "1b", 0.5, 0.5, 0.789]], "relaxed_in": "r²SCAN", "starting_structure": "a calculated one from the Alexandria database"}, "ground_state": {"method": "r²SCAN", "program": "dft", "energy_above_hull_meV_per_atom": 81, "magnetic_order": "none"}, "notes_on_the_results": {"notes": ["The plasma frequency is 7.42 eV in the ab plane and 7.44 along c, with a root mean square of 7.43. On their own k-mesh, these sums have 0.25 states per eV and atom at the Fermi level.", "The resistivity times λ is 10.2 × 10⁻¹⁶ Ω m² in the ab plane and 11.4 along c, with a harmonic mean of 10.6."]}, "run_times": {"this_property": ["r²SCAN single point with band energies, 3 runs (4 atoms, 726 k-points): from 12 s (bands at 126 k-points) to 41 s (bands at 288 k-points) on 4 vCPUs (Intel Xeon), summing to 78 s.", "BoltzTraP2, band interpolation and Boltzmann transport, 2 runs (4 atoms, 5 bands): 8 s (126 irreducible k-points) and 9 s (288 irreducible k-points) on 4 vCPUs (AMD EPYC).", "Together these used 6.3 vCPU-minutes."]}}